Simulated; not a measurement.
{"fragment": "SiH3N(CH3)2", "formula": "SiC2H9N", "covered_by": "CH2CHCH2*, 6 in the cell, or 3.8 a nm²", "face": "PtSi(011)", "about": "Part of a network of reactions for the thermal atomic layer deposition of PtSi on itself. The slab was cut from the crystal at rev-vdW-DF2's lattice (a = 5.657, b = 3.626, c = 5.967 Å), and is 8.2 Å thick, with its lowest 50% of atoms held and Si outermost. In rev-vdW-DF2 it had the lowest surface energy of 37 endings of 9 low-index faces that aren't polar, each in its smallest cell, at chemical potentials midway between those of the film's equilibria with its two neighbouring solids. In rev-vdW-DF2's tests of this slab with Cl, CO and an adatom, a finer k-mesh than the energies' moved an energy of adsorption by up to 0.02 eV (1.4%), and more held layers by 0.11 eV (9.7%), where the percentages are of those energies' mean size.", "method": "Plane-wave PAW DFT in our DFT code. rev-vdW-DF2 made the structures and vibrations, from starts that learned potentials proposed, and r²SCAN+rVV10, optB88-vdW and RPBE are single points on those structures. optB88-vdW is close kin to rev-vdW-DF2, so their agreement shows little. RPBE has no dispersion, so it binds large fragments too weakly, to the slab and to each other. A star marks what is adsorbed. Energies are electronic, with no zero-point energy unless they say so. PET-MAD ran with D3 dispersion. The slab is Pt48Si48, with its lowest 48 atoms held, in a cell of 1.58 nm² by 27.5 Å, with a dipole correction. Its k-mesh is 2×2 shifted for structures and 2×2 shifted for energies, which are extrapolated from a Gaussian smearing of 0.2 eV. Each energy had a search for lower electronic states. rev-vdW-DF2's also tested for a magnet, and the other methods have spin only where it found one. In a bond or a structure the slab's atoms are marked (s) and the layer's (l), and z is from the slab's highest atom under the layer alone. Atoms count as bonded within 1.22 times the sum of their covalent radii plus 0.1 Å, and hollows of different stacking aren't told apart. Wavenumbers are with the slab held still, so by the reduced mass the stretch of a bond to one of its atoms is too low, by up to about half where that atom is much the lighter. The layer is held still too, so the stretch of a heavy atom's bond to one of its light atoms can be several times too low. The layer's copies are spectators, and whatever the equation names is added to them. Every structure has that same count, which stay whole on the slab but are arranged anew, and its energy is taken against the layer alone, as its own search arranged it, which needn't be the lowest way. What is added can squeeze the spectators into the rest of a small cell, which can cost more than on a wide face at this coverage. Only a metal atom that is added, bare or in a complex, may bond to spectators, and not if one of its ligands is their like. Any other bond to one counts as another species, and so as another step. Whether such a layer would form, or last at a process's temperature, isn't tested here.", "the_layer_alone_in_rev-vdW-DF2": {"copies_by_their_bonds": {"C to 1 Si": 4, "C to 1 Pt; C to 1 Si (×2)": 2}}, "known_errors": ["Against 9 binding energies of H, O and small molecules on Ru, Rh and Ir, derived from measurements, the mean absolute error was 0.33 eV (29% of the mean size) in rev-vdW-DF2, 0.49 (43%) in r²SCAN+rVV10, 0.33 (29%) in optB88-vdW and 0.29 (25%) in RPBE. In rev-vdW-DF2, all of them were too strong. RPBE's error is mostly that of NH₃ and two alkanes, which it binds too weakly or not at all. In rev-vdW-DF2, 7 differences between them of over 0.2 eV (0.61 on average) were 25% off, and 100% had the right sign. So rev-vdW-DF2 missed our pass mark (0.2 eV and 25%, with differences under 50% off and 85% right in sign). Trends between faces are barely tested. No measured case had a halogen, a precursor or a large ligand, or was on Mo or a compound.", "That check is of clean faces. Among spectators only two values were checked, water's binding among O on Ru and CO's barrier to burning among O on Rh (with 0.44 of a layer, against the measured 0.5), and the mean absolute error was 0.18 eV (20% of the mean size) in rev-vdW-DF2, 0.33 (37%) in r²SCAN+rVV10, 0.18 (21%) in optB88-vdW and 0.27 (30%) in RPBE. These are too few for a pass.", "A lower arrangement may exist. A fragment that is no step's reactant has seldom had such a start.", "Of 161 random states and tops on covered faces, a search twice as long from another seed found one lower by over 0.1 eV for 29 (18%), by 1.12 eV at most, and only a higher one for 25. It found one for 1 of the 2 that had none.", "In 14 random cases with no spin in the narrower cells, VASP's r²SCAN+rVV10 gave the saddles' heights over their two ends within 0.008 eV of this program's on average (1.0% of their mean size), and 0.04 eV at worst."], "search": "The learned potential PET-MAD relaxed 56 starts, and then 32 changes to the lowest. The starts brought the free molecule down onto the layer or into a hole in it, or took its poses from the clean face, so a lower form may lie behind a barrier. Another learned potential relaxed the lowest again. DFT relaxed 5 of the proposed structures.", "reaction": "SiH3N(CH3)2(g) → SiH3N(CH3)2*", "its_energy_eV": {"covered": {"rev-vdW-DF2": -0.45, "r²SCAN+rVV10": -0.46, "optB88-vdW": -0.61, "RPBE": 0.26, "range": "0.87 eV, 196% of their mean size (0.16 eV without RPBE)", "signs": "differ, but only by RPBE's"}, "clean": {"rev-vdW-DF2": -1.39, "r²SCAN+rVV10": -1.63, "optB88-vdW": -1.43, "RPBE": -0.31}}, "rise_from_the_clean_face_eV": {"rev-vdW-DF2": 0.94, "r²SCAN+rVV10": 1.17, "optB88-vdW": 0.82, "RPBE": 0.57, "range": "0.60 eV, 69% of their mean size (0.35 eV without RPBE)", "signs": "agree"}, "in_rev-vdW-DF2": {"bonded": "it lies clear of the slab", "bonded_on_the_clean_face": "N to 1 Si", "bonds_to_the_slab_Å": "none, and the nearest contact is 3.87 Å", "own_bonds_Å": {"C1–N5": 1.45, "N5–C6": 1.45, "N5–Si10": 1.73, "Si10–H11": 1.51, "Si10–H12": 1.49, "Si10–H13": 1.5}, "bader_charge_e": 0.0, "bader_charges_e": {"C1": 0.35, "N5": -1.45, "C6": 0.35, "Si10": 2.76}, "work_function_eV": {"the_layer_alone": 4.15, "with_it": 4.02}, "wavenumbers_cm-1": "36 42 47 53 72 85 156 163 235 260 280 359 656 677 710 882 936 941 989 1056 1085 1131 1172 1271 1398 1422 1425 1434 1453 1472 2074 2142 2160 2862 2867 2909 2917 2993 3000", "to_the_nearest_spectators_Å": ["H11–H(l) 2.50", "C6–H(l) 2.84", "Si10–H(l) 2.88"], "structure_Å": "C1 0.00 0.00 5.36; H2 -0.72 -0.75 5.02; H3 0.21 -0.18 6.44; H4 -0.48 0.99 5.28; N5 1.20 -0.04 4.55; C6 2.17 0.99 4.90; H7 1.72 1.99 4.80; H8 2.54 0.89 5.94; H9 3.04 0.95 4.22; Si10 1.73 -1.50 3.80; H11 2.48 -2.45 4.70; H12 0.51 -2.22 3.32; H13 2.64 -1.15 2.66; H(l) 4.61 -3.42 3.82; H(l) 1.65 1.89 2.25; H(l) 1.71 -3.60 1.83"}, "notes": ["SiH3N(CH3)2* is bound differently on the clean face (N to 1 Si), so the two faces' values are of unlike states."], "run_times": ["a search for a fragment's layers with the learned potential PET-MAD (208 atoms): 12,442 s on 16 vCPUs (AMD EPYC).", "anneals by molecular dynamics, and relaxations with a learned potential, and not DFT (144 atoms): 141 s on one shared H100.", "relaxations with a learned potential, and not DFT, 2 runs (144 to 157 atoms): 2 s each on one shared H100.", "rev-vdW-DF2 relaxation of a slab in our DFT code, 9 runs (144 to 157 atoms): 320 to 1,247 s each on 16 vCPUs (AMD EPYC, Intel Xeon).", "rev-vdW-DF2 single point on a slab in our DFT code, with a search for lower electronic states, 4 runs (144 to 157 atoms): 88 to 1,120 s each on 16 vCPUs (AMD EPYC, Intel Xeon).", "a search for a fragment's poses with the learned potential PET-MAD (109 atoms): 1,189 s on 16 vCPUs (Intel Xeon).", "a search for a fragment's poses among spectators with the learned potential PET-MAD (157 atoms): 1,104 s on 16 vCPUs (Intel Xeon).", "r²SCAN+rVV10 single point on a slab in our DFT code, with a search for lower electronic states, 2 runs (144 to 157 atoms): 264 to 299 s each on 16 vCPUs (AMD EPYC, Intel Xeon).", "optB88-vdW single point on a slab in our DFT code, with a search for lower electronic states, 2 runs (144 to 157 atoms): 69 to 92 s each on 16 vCPUs (AMD EPYC).", "RPBE single point on a slab in our DFT code, with a search for lower electronic states, 2 runs (144 to 157 atoms): 39 to 64 s each on 16 vCPUs (AMD EPYC).", "rev-vdW-DF2 force constants of an adsorbate by finite differences in our DFT code, 3 runs (157 atoms): 463 to 2,219 s each on 16 vCPUs (AMD EPYC, Intel Xeon)."]}